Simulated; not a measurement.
{"film": "amorphous In–Ga–Zn oxide (In:Ga:Zn = 10:1:1)", "defect": "an oxygen vacancy", "method": "Plane-wave PAW DFT in VASP 6.6.1, with the potentials In_d, Ga_d_GW, Zn, O and H, at 450 eV, in a periodic amorphous cell of about 72 metal atoms, made self-consistent at the one k-point (¼, ¼, ¼). Each run begins with a rough one in PBEsol, which in a charged cell gives a BRMIX warning, as it starts from neutral atoms. Every run is a single point at a structure that r²SCAN relaxed in our DFT code, in a cell that a learned potential had quenched. A defect's structure is a minimum from a search about one site. It needn't be the lowest there, nor its charge the stable one. The cell has one defect for about 100 O, and a uniform background cancels any charge. Its O are matched to the perfect film's by the least movement, which also names any vacant site, and a distance from the defect is from the nearest of that site and its H. r²SCAN and LAK are meta-GGAs, and HSE06 is a screened hybrid. A shift is a core electron's binding energy, as XPS sees it, less its element's mean in the perfect cell. An initial-state shift has no hole, and is that of the depth of r²SCAN's 1s level, for the metals too. A shift with the hole comes from the cost in total energy of taking an electron from one atom's O 1s, In 3d, Ga 2p or Zn 2p shell and out of the cell, while the valence electrons relax, without spin, and the atoms and the other core electrons are held. That cost less the 1s level's depth is set against its mean over eight O, or two atoms of that metal, drawn at random from the perfect cell, and the difference is added to the initial-state shift. A defect's cell is aligned with the perfect one on the levels of the half of the atoms that lie furthest from the defect. The atoms described are any hydroxyl's O, the nearest metal to any H on metal and, where electrons are trapped, the nearby metal or pair of metals whose spheres gain most s electrons in r²SCAN. Beside an H, those must also match the metals that hold the electrons in our DFT code. If that leaves no O or no metal, the most changed one is added, which is that within 4 Å whose 1s level the defect moves most, up or down. In, Ga and Zn count as bonded to O within 2.65, 2.35 and 2.5 Å, and to H within 2.45, 2.2 and 2.25, and H to O within 1.3.", "film's_making": "The film is modelled by 7 cubic, periodic and stoichiometric cells of 177 atoms, with no surface and no hydrogen of their own. A learned potential cooled each from a melt, at 30 K/ps from 1,900 to 700 K, at no pressure. Most compositions were cooled more slowly, but those like this one then tend to crystallise. 1 more of this film's cells was dropped for beginning to crystallise. r²SCAN relaxed the cells to zero pressure, though a cube keeps a shear stress of about 1 GPa, and aged them: it put a vacancy (neutral, and +2) or a proton at each O, or a hydride beside each metal atom, relaxed, undid that and relaxed again, and kept any form that was over 0.04 eV lower with no O–O or metal–metal bond. A wider search can still find lower ones. A sputtered or ALD film isn't made so, and its structure may differ.", "known_errors": "An initial-state shift can have the wrong sign beside a defect: in our first 450 or so defects, r²SCAN's hole added 0.4 to 1.0 eV at a hydroxyl, and took 0.3 to 1.0 eV from a metal with trapped electrons, 0.2 ± 0.1 from a hydride's metal and 0.1 ± 0.2 from an O beside a vacancy. Beside a charged defect that was alone, with no free carriers, the shifts would be roughly 0.2 eV higher for each positive charge and lower for each negative one, which can be 100% of them, and that isn't added. The few drawn atoms leave the zero of the shifts with a hole unsure by about 0.04 eV, or 8% of a shift of 0.5 eV. In five defects' cells, a cutoff of 600 eV or four k-points moved r²SCAN's shifts by at most 0.01 eV, or 2% of their mean size. Between gases, such shifts were within about 5% of those of PySCF with all electrons, though each metal had only two or three gases. No larger cell was tried, and no second code has repeated a film.", "lab_check": "Against hydroxyls' measured O 1s shifts in eight crystalline hydroxides and oxyhydroxides, r²SCAN's were 14% (0.16 eV) off on average, mostly too small, which passes our bar of 25%. LAK's and HSE06's were 12% off. In amorphous InGaZnO₄, ZnGa₂O₄ and ZnAl₂O₄, seven separations of O 1s from a metal's line, less the same in that metal's own oxide, were 92% (0.23 eV) off in r²SCAN, which misses that bar, though the sources themselves scatter by 0.1 to 0.3 eV. The shifts of metal–metal bonds in GaSe and InSe had the right sign and were 33% too small, but are too few for a test. No shift at a vacancy or a hydride was checked.", "series": "XPS shifts: oxygen vacancies in amorphous In–Ga–Zn oxide (In:Ga:Zn = 10:1:1)", "cell": {"name": "cell 4, site 170", "atoms_with_no_defect": "In60 Ga6 Zn6 O105", "side_Å": 13.36, "film's_density_g/cm³": 6.57}, "charge": "+2", "metals_about_the_vacant_site_in_the_perfect_film": "In3", "atoms_within_4_Å_of_the_defect_or_described_below,_by_their_numbers_in_this_cell,_xyz_in_Å": "the vacant site: 0.00 0.00 0.00; O 73: -0.26 1.60 -0.73; In 57: 0.74 -1.76 0.17; In 39: -1.90 1.08 0.39; O 78: 0.71 -0.75 1.99; In 53: -0.04 0.53 -2.51; O 133: 1.07 -1.37 -1.95; O 144: -2.20 -0.81 1.15; O 154: -0.81 -2.77 -0.81; O 95: -1.36 1.51 2.48; O 111: 2.87 -1.49 0.65; O 77: -1.53 -0.71 -3.03; In 35: 2.84 0.11 2.09; O 175: -3.09 1.00 -1.38; In 5: -2.55 -2.65 0.28; O 97: 1.78 1.36 -2.99; In 37: 0.14 3.73 -0.77; In 36: 3.19 1.52 -1.46; O 151: 2.07 1.97 2.55; In 18: -2.12 -0.28 3.19; Zn 69: 0.42 1.78 3.43; Ga 60: 0.01 -3.05 -2.52", "about_this_form": ["This form is a minimum in r²SCAN, but not in HSE06. Relaxing it in HSE06 in our DFT code led to another structure, with a move of 0.8 Å and a formation energy about 0.1 eV lower. All values here, HSE06's included, are at r²SCAN's structure.", "The perfect film here is a lower form of the cell, to which the search for this defect led, though the drawn atoms are the first form's.", "The film doesn't go back once this defect is undone, so its changes include a lasting rearrangement."], "atoms": [{"line": "O 1s of atom 175", "is": "the most changed O within 4 Å", "neighbours_(and_how_many_O_each_metal_has)": "In at 2.11 Å (6 O), In at 2.12 Å (6 O), In at 2.14 Å (5 O), In at 2.32 Å (6 O)", "from_the_defect_Å": 3.54, "in_the_perfect_film": "In at 2.04 Å (5 O), In at 2.07 Å (6 O), In at 2.14 Å (6 O), In at 2.45 Å (7 O)", "moved_from_there_Å": 0.18, "initial-state_shift_in_r²SCAN_eV": 0.35, "of_which_the_change_from_the_perfect_film_eV": 0.55, "shift_with_the_hole_eV": {"r²SCAN": 0.41, "LAK": 0.41, "HSE06": 0.43}}, {"line": "In 3d of atom 57", "is": "the most changed metal within 4 Å", "neighbours": "O at 2.08, 2.10, 2.19, 2.19 and 2.20 Å; nearest metal Ga at 3.08 Å", "from_the_defect_Å": 1.92, "in_the_perfect_film": "O at 2.04, 2.11, 2.12, 2.19, 2.25 and 2.37 Å; nearest metal Ga at 3.09 Å", "moved_from_there_Å": 0.27, "initial-state_shift_in_r²SCAN_eV": 0.27, "of_which_the_change_from_the_perfect_film_eV": 0.89, "shift_with_the_hole_eV": {"r²SCAN": 0.19, "LAK": 0.2, "HSE06": 0.2}}], "other_atoms_within_4_Å": {"columns": "the atom (and its neighbours), its distance from the defect in Å, its initial-state shift in r²SCAN, and the change in that from the perfect film, in eV", "rows": ["O 73 (In3, was In4) 1.78 0.19 0.53", "In 39 (5 O, was 6 O) 2.22 0.08 0.44", "O 78 (In3, was In4) 2.24 -0.36 -0.22", "In 53 (5 O) 2.56 -0.08 0.42", "O 133 (In3Ga) 2.61 0.22 0.39", "O 144 (In3, was In3Zn) 2.61 -0.04 0.25", "O 154 (In2Ga) 3.00 -0.23 0.26", "O 95 (In3Zn) 3.20 0.31 0.11", "O 111 (In4) 3.30 0.24 0.04", "O 77 (In3) 3.47 -0.39 0.12", "In 35 (6 O) 3.53 -0.41 -0.53", "In 5 (5 O) 3.69 0.18 0.00", "O 97 (In3) 3.74 0.06 0.04", "In 37 (5 O) 3.81 0.12 0.01", "In 36 (5 O) 3.82 0.12 -0.32", "O 151 (In2Zn) 3.83 -0.61 -0.48", "In 18 (4 O, was 5 O) 3.84 0.49 0.28", "Zn 69 (4 O) 3.88 -0.71 -0.42", "Ga 60 (5 O) 3.96 0.00 0.10"]}, "initial-state_shifts_in_r²SCAN_of_the_cell's_104_O": {"mean_change_from_the_perfect_film_of_the_11_within_4_Å_eV": 0.14, "greatest_eV": {"here": 0.8, "at_the_same_sites_in_the_perfect_film": 0.82}, "number_over_+0.8_eV": {"here": 1, "at_the_same_sites_in_the_perfect_film": 2}}, "rough_addition_to_the_shifts_beside_the_defect_if_it_were_alone,_with_no_background_or_free_carriers,_as_a_point_charge_in_the_film's_calculated_static_permittivity_eV": 0.34, "mean_seconds_for_one_hole_on_16_vCPUs,_with_the_last_two_starting_from_r²SCAN's_orbitals": {"the start in PBEsol": 185, "r²SCAN": 310, "LAK": 408, "HSE06": 1944}, "run_times": ["r²SCAN ground state, with core levels and field gradients, in VASP, 2 runs (176 to 177 atoms): 702 to 1,197 s each on 16 vCPUs (AMD EPYC).", "single points with a core hole in r²SCAN, then LAK, then HSE06, in VASP, 2 runs (176 atoms): 2,267 to 3,430 s each on 16 vCPUs (Intel Xeon).", "LAK ground state, with core levels and field gradients, in VASP (176 atoms): 808 s on 16 vCPUs (Intel Xeon).", "HSE06 ground state, with core levels and field gradients, in VASP (176 atoms): 2,393 s on 16 vCPUs (AMD EPYC)."]}